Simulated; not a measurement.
{"conductor": "W2N (fcc metal with ordered N in half of its octahedral holes)", "space_group": "I4_1/amd (141)", "shape": "a free-standing wire along [110]", "atoms_in_the_bare_cut's_repeat": "W6N3", "nominal_diameter_nm_at_r²SCAN's_lattice": 0.48, "series": ["The wires of W2N (fcc metal with ordered N in half of its octahedral holes) along [110]"], "about": "The ballistic conductance counts the channels that are open along the current, with the atoms at rest. It's the most that this perfect periodic structure could pass, with ideal contacts, and isn't a resistivity: a real line conducts far less once it's longer than a mean free path, and roughness can scatter its surface's states most.", "method": "Plane-wave PAW DFT in VASP, in r²SCAN, PBEsol, RPBE and PBEsol+SOC, at 450 eV, with the datasets N and W_sv, about 11 Å of vacuum and no dipole correction. The structure is r²SCAN's, and in PBEsol and RPBE it's scaled evenly to that method's own bulk volume, without being relaxed again. PBEsol+SOC adds spin–orbit coupling to PBEsol's converged potential, without further self-consistency. The self-consistent run, which gives the work function, has a Gaussian smearing of 0.06 eV, and k-points that span 60 Å or more. In its fixed potential we took the bands and their slopes at 51 k-points in r²SCAN, on a mesh that is 6 times as fine near the Fermi level. Our own script then continued each level linearly across its cell of that mesh, found the chemical potential at 300 K, and averaged the number of open channels over the electrons' energies. The bulk's values are calculated likewise, along the same direction. The nominal diameter and cross-section are those of a cylinder that holds the conductor's atoms at the bulk's mean volume for an atom. The excess energy is at 0 K, over as much of the bulk crystal as its atoms make. 1 fΩ m² is 10⁻¹⁵ Ω m², and one quantum is 77.5 µS.", "structure_found_by": "Of the round cuts of about this diameter through the crystal, we took the one that breaks the fewest bonds for its girth and keeps near the formula, by a count of bonds and not by DFT. It keeps r²SCAN's bulk lattice along its axis, in the shortest repeat. PBEsol relaxed all its atoms, both as cut and from a shaken start with no symmetry. The shaken one ended 0.041 eV lower, and r²SCAN then relaxed that. Longer repeats and other packings weren't searched, so it needn't be the lowest form, and a real wire might reconstruct or break up. r²SCAN's relaxation has 0.1 eV of smearing, and k-points that span 80 Å or more. With those it also tried a start with parallel moments and one with mixed signs. No moment of 0.1 μB stayed that lowers the cell by 3 meV. r²SCAN's final run at that structure had no spin and a conductance along [110] of 0.453 per fΩ m². Another start ended 3 meV lower, with a largest moment of 0.11 μB and a conductance along [110] of 0.447 per fΩ m². On k-points that span 150 Å, a new start gained 2.1 meV at best. We then relaxed it once more, from that other start, with those k-points and the final run's smearing, and with each stage taking the last one's density. It then lay 6 meV below the first of those two states. The results are all at this last structure, where the other methods start from its moments, and take a start from larger ones only if it ends over 3 meV lower. Another magnetic order may be lower still.", "tests": "Our sums gave free electrons' exact conductance within 1% in one, two and three dimensions, but they can miscount at a node or a small gap, usually upwards, unless the mesh there is very fine. Several metals' bulk conductances are within about 1% of those that a second code, our DFT code, gave by another method, and CoSi's and CuAl2's within 3%. A finer mesh moved most tested bulks' by at most about 1%. In six wires, of Cu, Ru, Mo, NiAl, CoSi and NbAs, a cutoff of 600 eV, 5 Å more vacuum or denser k-points in the self-consistent run moved r²SCAN's conductance by at most 1.3%, its excess energy by 0.2% and its work function by 0.09 eV (2%). Two other settings matter more. ", "lab_check": "The conductance hasn't been checked against measurements. The work functions missed our check, on 24 clean faces of ten elements, in films of 1.5 nm or more, against Derry, Kern and Worth's recommended values (as arXiv:1902.07811 quotes them). On average r²SCAN's were 0.28 eV (5.9%) off, PBEsol's 0.20 eV (4.2%) and RPBE's 0.41 eV (8.7%), mostly too low, where our mark was 5%. Their changes between faces were 38 to 43% off, against a mark of 35%, though about 89% had the right sign.", "doubts": ["Some of these results are doubtful; see the notes after them."], "results": {"r²SCAN": {"ballistic_conductance_along": {"[110]": {"in_quanta_of_2e2_over_h": 1.0, "per_area_of_the_cross_section_per_fOhm_m2": 0.433, "the_bulk's_per_fOhm_m2": 0.869, "over_the_bulk's": 0.498, "quanta_with_the_chemical_potential_shifted_by_eV": {"-0.2": 0.985, "-0.1": 0.997, "+0.1": 0.843, "+0.2": 0.752}, "percent_in_the_up_spin": 50, "conductivity_over_the_bulk's_if_all_states_had_one_lifetime": 0.351}}, "density_of_states_at_the_chemical_potential_per_eV_and_atom_of_the_conductor": 0.301, "the_bulk's_density_of_states": 0.504, "work_function_eV": 3.87, "excess_energy_eV_per_atom": 1.685, "excess_energy_per_nominal_surface_J_m2": 2.67, "moments_in_the_atoms'_spheres_muB": {"least": -0.18, "most": 0.1, "sum": 0.0}}, "PBEsol": {"lengths_scaled_by": 0.9955, "ballistic_conductance_along": {"[110]": {"in_quanta_of_2e2_over_h": 1.14, "per_area_of_the_cross_section_per_fOhm_m2": 0.497, "the_bulk's_per_fOhm_m2": 0.907, "over_the_bulk's": 0.548, "quanta_with_the_chemical_potential_shifted_by_eV": {"-0.2": 1.72, "-0.1": 1.06, "+0.1": 1.27, "+0.2": 0.261}, "conductivity_over_the_bulk's_if_all_states_had_one_lifetime": 0.345}}, "density_of_states_at_the_chemical_potential_per_eV_and_atom_of_the_conductor": 0.387, "the_bulk's_density_of_states": 0.529, "work_function_eV": 3.94, "excess_energy_eV_per_atom": 1.808, "excess_energy_per_nominal_surface_J_m2": 2.89, "moments_in_the_atoms'_spheres_muB": "none"}, "RPBE": {"lengths_scaled_by": 1.0084, "ballistic_conductance_along": {"[110]": {"in_quanta_of_2e2_over_h": 1.16, "per_area_of_the_cross_section_per_fOhm_m2": 0.493, "the_bulk's_per_fOhm_m2": 0.873, "over_the_bulk's": 0.565, "quanta_with_the_chemical_potential_shifted_by_eV": {"-0.2": 1.75, "-0.1": 1.09, "+0.1": 0.944, "+0.2": 0.641}, "percent_in_the_up_spin": 56, "conductivity_over_the_bulk's_if_all_states_had_one_lifetime": 0.357}}, "density_of_states_at_the_chemical_potential_per_eV_and_atom_of_the_conductor": 0.452, "the_bulk's_density_of_states": 0.553, "work_function_eV": 3.79, "excess_energy_eV_per_atom": 1.412, "excess_energy_per_nominal_surface_J_m2": 2.2, "moments_in_the_atoms'_spheres_muB": {"least": -0.02, "most": 0.07, "sum": 0.09}}, "PBEsol+SOC": {"lengths_scaled_by": 0.9955, "ballistic_conductance_along": {"[110]": {"in_quanta_of_2e2_over_h": 1.17, "per_area_of_the_cross_section_per_fOhm_m2": 0.511, "the_bulk's_per_fOhm_m2": 0.882, "over_the_bulk's": 0.579, "quanta_with_the_chemical_potential_shifted_by_eV": {"-0.2": 1.68, "-0.1": 1.06, "+0.1": 1.13, "+0.2": 0.424}, "conductivity_over_the_bulk's_if_all_states_had_one_lifetime": 0.349}}, "density_of_states_at_the_chemical_potential_per_eV_and_atom_of_the_conductor": 0.476, "the_bulk's_density_of_states": 0.569}}, "agreement_on_the_conductance_per_area": {"[110]": {"range_across_methods_as_percent_of_their_mean": 16, "it_is": "below the bulk's in every method"}}, "structure_in_r²SCAN": {"repeat_A": [[6.0761, 0.0, 0.0]], "currents'_directions": {"[110]": [1.0, 0.0, 0.0]}, "atoms_A": [["N", -0.06, 3.792, 4.632], ["W", 3.021, 3.553, 7.34], ["W", 0.199, 3.555, 7.502], ["W", 4.208, 4.462, 5.314], ["W", 1.739, 2.851, 5.365], ["W", 1.243, 5.129, 5.736], ["W", 4.931, 2.285, 5.763], ["N", 1.485, 5.052, 7.632], ["N", 4.638, 2.457, 7.752]], "their_moments_muB": [0.0, -0.01, 0.05, -0.01, 0.1, -0.18, 0.03, 0.01, 0.01]}, "notes_on_the_results": {"doubts": ["An atom moved by 0.9 Å from the ideal cut, so this has partly rebuilt itself, and may no longer have the named faces or the crystal's packing.", "It has moments in r²SCAN, unlike the bulk in these runs. r²SCAN tends to overestimate a metal's moments, so they may be too large or spurious.", "The methods differ by over half on the largest moment, which is part of their spread.", "In r²SCAN two starts ended in different states of the spins, and this is the lowest that we found."]}, "run_times": ["r²SCAN relaxation of a bulk crystal, in VASP, 2 runs (6 atoms): 112 to 322 s each on 16 vCPUs (AMD EPYC).", "r²SCAN bands of a bulk crystal, in VASP (6 atoms): 611 s on 32 vCPUs (AMD EPYC).", "PBEsol relaxation of a bulk crystal, in VASP, 2 runs (6 atoms): 56 to 221 s each on 16 vCPUs (AMD EPYC).", "PBEsol bands of a bulk crystal, in VASP (6 atoms): 318 s on 32 vCPUs (AMD EPYC).", "RPBE relaxation of a bulk crystal, in VASP, 2 runs (6 atoms): 102 to 159 s each on 16 vCPUs (AMD EPYC).", "RPBE bands of a bulk crystal, in VASP (6 atoms): 230 s on 32 vCPUs (AMD EPYC).", "PBEsol bands with spin–orbit coupling of a bulk crystal, in VASP (6 atoms): 969 s on 32 vCPUs (AMD EPYC).", "PBEsol relaxation of a wire, in VASP, 2 runs (9 atoms): 232 to 645 s each on 16 vCPUs (Intel Xeon).", "r²SCAN relaxation of a wire, in VASP (9 atoms): 492 s on 16 vCPUs (AMD EPYC).", "r²SCAN single point of a wire, in VASP, 7 runs (9 atoms): 232 to 703 s each on 16 vCPUs (AMD EPYC, Intel Xeon).", "r²SCAN bands of a wire, in VASP, 2 runs (9 atoms): 883 to 2,310 s each on 16 vCPUs (AMD EPYC, Intel Xeon).", "r²SCAN single point of a bulk crystal, in VASP (6 atoms): 415 s on 16 vCPUs (AMD EPYC).", "PBEsol bands of a wire, in VASP, 2 runs (9 atoms): 308 to 841 s each on 16 vCPUs (AMD EPYC).", "PBEsol single point of a bulk crystal, in VASP (6 atoms): 128 s on 16 vCPUs (AMD EPYC).", "RPBE bands of a wire, in VASP, 2 runs (9 atoms): 586 to 1,056 s each on 16 vCPUs (AMD EPYC).", "RPBE single point of a bulk crystal, in VASP (6 atoms): 180 s on 16 vCPUs (AMD EPYC).", "PBEsol bands with spin–orbit coupling of a wire, in VASP, 2 runs (9 atoms): 1,233 to 1,978 s each on 16 vCPUs (AMD EPYC).", "r²SCAN relaxation and then bands of a wire, in VASP (9 atoms): 4,847 s on 16 vCPUs (AMD EPYC).", "PBEsol single point of a wire, in VASP (9 atoms): 140 s on 16 vCPUs (AMD EPYC).", "RPBE single point of a wire, in VASP (9 atoms): 109 s on 16 vCPUs (Intel Xeon)."]}